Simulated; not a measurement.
{"formula": "La2AgZn16", "space_group": "R3m", "property": "optical response and colour of a metal", "method": {"name": "r²SCAN", "program": "dft", "known_error": "In our tests on 21 metals, its reflectance near 633 nm missed the measured one by 4 percentage points in the median, but by 19 to 28 in copper, TiN and AuAl₂, and in an earlier test by 38 in VN."}, "notes": ["The spectrum is that of independent particles, without local fields or spin–orbit coupling. The free electrons' damping isn't calculated, but taken as 0.1 eV. The transitions between bands are smeared by 0.1 eV, and their lifetimes, which would smooth peaks and dips, are left out.", "A reflectance is a flat surface's at normal incidence, and the colour is that of its mirror reflection in daylight. They and ε are means over polarisations. The film is free-standing and has that mean ε, and the sunlight is AM1.5G. The sphere is far smaller than the wavelength, and a value for a range is a mean over photon energy. The dip is the lowest clear local minimum from 390 to 750 nm, and its place is only rough.", "r²SCAN misplaces the f levels of La, so the transitions from or to them are unreliable.", "The lowest plasmon is taken as the first energy at which ε₁ rises through zero with an ε₂ under 2, or under 5 if that zero is sharp. The strongest peak of energy loss can lie far higher. Over 8 eV ε₁ often grazes zero, so the plasmon can be many eV wide, and another zero could have counted. Its energy hasn't been tested against measurement."], "structure": {"cell": {"a": 9.044, "c": 13.242}, "sites": [["La", "3a", 0, 0, 0], ["La", "3a", 0, 0, 0.3221], ["Ag", "3a", 0, 0, 0.5635], ["Zn", "3a", 0, 0, 0.7651], ["Zn", "9b", 0.1641, 0.8359, 0.1499], ["Zn", "9b", 0.1674, 0.8326, 0.494], ["Zn", "9b", 0.1692, 0.8308, 0.8391], ["Zn", "18c", 0, 0.2888, 0.6608]], "relaxed_in": "r²SCAN", "starting_structure": "a guess, made by putting other elements into another crystal's structure, and relaxing or resizing it with learned potentials"}, "values": {"unscreened_plasma_energy_of_free_electrons_eV": 3.6, "polarisation_of_plasmon_and_onset": "none, as they are those of the mean ε", "lowest_plasmon_eV": 12.2, "interband_onset_eV": null, "reflectance_percent": {"450 nm": 68, "550 nm": 66, "633 nm": 64, "650 nm": 64}, "permittivity_at_633_nm": {"ε1": -5.7, "ε2": 31}, "dip_in_reflectance": {"wavelength_nm": 630, "reflectance_percent": 64}, "interband_ε2": {"0.5 eV": 109, "0.75 eV": 59, "1 eV": 45, "1.25 eV": 39, "1.5 eV": 35, "2 eV": 31, "3 eV": 12, "5 eV": 6.1}, "plasmonic_quality_−ε1/ε2_at_633_nm": 0.18, "colour_CIELAB": {"L*": 85, "a*": -2, "b*": -1, "C*": 2}, "sunlight_absorbed_by_an_opaque_piece_percent": 33, "daylight_through_a_10_nm_film_percent": 14, "width_of_hyperbolic_range_eV": 0.0, "absorption_of_a_small_sphere_in_water_um2_per_um3": {"400 to 700 nm": 12, "700 to 1350 nm": 3.8}, "mean_interband_ε2_from_800_to_2500_nm": 52}, "ground_state": {"method": "r²SCAN", "program": "dft", "energy_above_hull_meV_per_atom": 1, "magnetic_order": "none"}, "notes_on_the_results": {"notes": ["The free electrons' plasma energy is 3.60 eV (3.6 across c and 3.7 along c). With the transitions between bands, the lowest plasmon lies at 12.20 eV, where the mean ε₁ rises through zero and ε₂, with the free electrons' part, is 0.79.", "The mean ε₂ of the transitions between bands is already over 1 at 0.3 eV, the lowest energy that is looked at, so no onset is given. A clear window, in which it stays under 1 just above the plasmon, is looked for only where the plasmon lies under 5 eV.", "The absorption of a small sphere of it in water has no strong, clear peak between 0.5 and 5 eV, but rises to 72 μm² per μm³ by 5 eV. The sphere's plasmon needs ε₁ near −3.5 and a small ε₂."]}, "run_times": {"this_property": ["r²SCAN single point with independent-particle optics (19 atoms, 200 k-points, 235 bands, k·p interpolation between the k-points): 6.0 min on 4 vCPUs (Intel Xeon)."]}}